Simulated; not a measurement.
{"formula": "K2Na2Gd4Nb2O13", "space_group": "C2/c", "property": "effective masses", "method": {"name": "r²SCAN without spin–orbit coupling or phonons, as the bare bands' conductivity masses, averaged over each edge's carriers at 300 K", "program": "The DFT code and BoltzTraP2 26.3.1"}, "notes": ["A carrier's mass is the harmonic mean over directions.", "The distance to the next band is the least at one k-point, among the states within 0.1 eV of the edge.", "Spin–orbit coupling on its heavy atoms can change the masses markedly.", "The moments are held in their order, which a real crystal may have lost at 300 K. Another order, even of nearly the same energy, can halve or double a heavy mass.", "Values are capped at 50 mₑ. A heavier mass is only rough, and the interpolation's noise can make it far too light.", "Coordinates of k are in the reciprocal axes of the conventional cell.", "The remaining notes are on the crystal's structure and ground state.", "In a wide-gap oxide of Ti, V, Nb, Ta, Mo or W, the gap in r²SCAN is typically 0 to 15% below the measured edge of absorption, by our tests.", "r²SCAN can choose the wrong magnetic order, or give one to a crystal that really has none."], "caution": "Some of these results are doubtful; see the notes after them.", "structure": {"cell": {"a": 24.022, "b": 5.632, "c": 11.151, "beta": 116.38}, "sites": [["K", "8f", 0.2492, 0.0543, 0.1329], ["Na", "8f", 0.1587, 0.4612, 0.5225], ["Gd", "8f", 0.0623, 0.4632, 0.6717], ["Gd", "8f", 0.0626, 0.0463, 0.9496], ["Nb", "8f", 0.1506, 0.0348, 0.2824], ["O", "4e", 0, 0.7424, 0.25], ["O", "8f", 0.0009, 0.2513, 0.4764], ["O", "8f", 0.0999, 0.2311, 0.3396], ["O", "8f", 0.1298, 0.1905, 0.6373], ["O", "8f", 0.1314, 0.2754, 0.1395], ["O", "8f", 0.1345, 0.2265, 0.877], ["O", "8f", 0.2353, 0.0653, 0.376]], "relaxed_in": "r²SCAN", "starting_structure": "a measured one from the Crystallography Open Database"}, "values": {"electron_mass_mₑ": 24, "electron_masses_by_direction_mₑ": {"along c": 12, "along b": 26, "normal to the bc plane": "over 50"}, "electron_density_of_states_mass_mₑ": 14, "effective_density_of_conduction_states_at_300_K_per_cm3": 1.3e+21, "conduction_bottom_at": "zone-boundary point k = (0.5, 0.5, 0)", "distance_to_the_next_conduction_band_of_its_spin_eV": 0.0, "hole_mass_mₑ": 3.6, "hole_masses_by_direction_mₑ": {"along b": 1.6, "along c": 5.4, "normal to the bc plane": "over 50"}, "hole_density_of_states_mass_mₑ": 4.7, "effective_density_of_valence_states_at_300_K_per_cm3": 2.5e+20, "valence_top_at": "Γ", "distance_to_the_next_valence_band_of_its_spin_eV": 0.0}, "ground_state": {"method": "r²SCAN", "program": "dft", "energy_above_hull_meV_per_atom": 0, "magnetic_order": "antiferromagnetic", "kind_of_order_is_decided_in_this_method": false}, "notes_on_the_results": {"notes": ["Electrons, whose edge lies at the zone-boundary point k = (0.5, 0.5, 0): 11.9 mₑ along c, 25.5 along b and 430 normal to the bc plane, with a harmonic mean of 23.8. Their density-of-states mass, with all bands and valleys, is 13.7 mₑ. At the edge's own wavevector, the next band of its spin lies 0.06 eV higher. Among the states within 0.1 eV of the edge, that vertical distance falls to zero.", "Holes, whose edge lies at Γ: 1.55 mₑ along b, 5.42 along c and 1200 normal to the bc plane, with a harmonic mean of 3.61. Their density-of-states mass, with all bands and valleys, is 4.66 mₑ. At the edge's own wavevector, the next band of its spin lies 0.11 eV lower. Among the states within 0.1 eV of the edge, that vertical distance falls to zero.", "HSE06 puts the conduction bottom at Γ, so the electrons' masses may differ from these.", "The conduction bottom may be gadolinium's empty 4f level, as it chiefly was in 13 of the 29 crystals with Gd and a gap over 4 eV whose edges we analysed. The electrons' masses then depend strongly on where that level falls, and in one repeat a second code's was nearly three times as heavy.", "The remaining notes are on the crystal's structure and ground state.", "The magnetic order is undecided, since the lowest states are too close to rank with confidence."], "on_the_method": {"known_error": "We have no test on magnets or on bands as narrow as its electrons' and holes', whose masses depend strongly on the functional, and whose real carriers often hop as small polarons."}}, "run_times": {"this_property": ["r²SCAN single point with band energies, 8 runs (46 atoms, 64 k-points, spin-polarised): from 1.9 min (bands at 28 k-points) to 7.4 min (bands at 160 k-points) on 16 vCPUs (AMD EPYC), summing to 44 min.", "BoltzTraP2, band interpolation and Boltzmann transport (46 atoms, 32 bands, 416 irreducible k-points): 7 s on 4 vCPUs (AMD EPYC).", "Together these used 12 vCPU-hours."]}}